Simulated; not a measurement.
{"formula": "CeNiAsO", "space_group": "P4/nmm", "property": "band gap", "method": {"name": "HSE06, without phonons or spin–orbit coupling", "program": "dft", "known_error": "In our tests HSE06 left no gap in two magnets that are measured to have one of about 1 eV or more."}, "notes": ["The calculation keeps the crystal's symmetry, so it could miss a gap that needs orbitals or charges to order, or atoms to pair.", "The remaining notes are on the crystal's structure and ground state.", "r²SCAN leaves the 4f electron of trivalent Ce at the Fermi level, which can make an insulator a metal. A partly filled 4f shell has several states in r²SCAN, and a calculation can end in one that is up to 0.1 eV per atom above the lowest.", "r²SCAN can give a metal moments that are too large, or that the real one lacks, and can choose the wrong order."], "caution": "Some of these results are doubtful; see the notes after them.", "values": {"band_gap_eV": 0.0, "sizes_of_the_largest_moments_within_atomic_spheres_μB": {"Ce": 0.89}}, "measured": ["Measured: band gap 0 eV (metallic, no gap).", "Measured: ordered moment 0.37 μB (tetragonal 1111 (ZrCuSiAs type), for Ce, 2 K, neutron powder diffraction).", "Measured: ordered moment 0.37 μB (for Ce, at 2 K, by neutron diffraction, on a powder)."], "structure": {"origin_choice": 2, "cell": {"a": 4.005, "c": 8.124}, "sites": [["Ce", "2c", 0.25, 0.25, 0.3502], ["Ni", "2a", 0.75, 0.25, 0], ["As", "2c", 0.25, 0.25, 0.8533], ["O", "2b", 0.75, 0.25, 0.5]], "relaxed_in": "r²SCAN", "starting_structure": "a calculated one from the Materials Project"}, "ground_state": {"method": "r²SCAN", "program": "dft", "energy_above_hull_meV_per_atom": 0, "band_gap_eV": 0.0, "magnetic_order": "antiferromagnetic"}, "notes_on_the_results": {"notes": ["HSE06's state is the lower of two that were found with the d or f orbitals filled differently, by 11 meV per atom.", "The remaining notes are on the crystal's structure and ground state.", "In its magnetic order, a distortion strains the crystal by up to 0.3%, which is averaged out in the structure that is given."]}, "run_times": {"this_property": ["HSE06 single point with band energies (16 atoms, 72 k-points, bands at 10 k-points, spin-polarised): 86 min on 16 vCPUs (Intel Xeon).", "HSE06 single point with band energies (16 atoms, 72 k-points, bands at 10 k-points, spin-polarised): 16 min on 32 vCPUs (AMD EPYC).", "PBEsol+U single point, 3 runs (16 atoms, 12 k-points, spin-polarised): 48 s to 3.3 min each on 4 vCPUs, summing to 5.1 min.", "PBEsol+U search for the lowest filling of the orbitals (16 atoms, 12 k-points, spin-polarised, light settings): 98 s on 4 vCPUs (AMD EPYC 9R45).", "Together these used 32 vCPU-hours."]}}